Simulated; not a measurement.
{"formula": "Y3Ti4O12", "space_group": "Pnma", "property": "effective masses", "method": {"name": "r²SCAN+U without spin–orbit coupling or phonons, as the bare bands' conductivity masses, averaged over each edge's carriers at 300 K", "program": "The DFT code and BoltzTraP2 26.3.1"}, "notes": ["A carrier's mass is the harmonic mean over directions.", "The distance to the next band is the least at one k-point, among the states within 0.1 eV of the edge.", "The moments are held in their order, which a real crystal may have lost at 300 K. Another order, even of nearly the same energy, can halve or double a heavy mass.", "Values are capped at 50 mₑ. A heavier mass is only rough, and the interpolation's noise can make it far too light.", "These masses can depend strongly on the U, and with the same U two codes differed by a quarter in one of our tests. Real carriers in such a crystal may hop as small polarons, which are left out.", "Coordinates of k are in the reciprocal axes of the conventional cell.", "The remaining notes are on the crystal's structure and ground state.", "r²SCAN+U can choose the wrong magnetic order, or give one to a crystal that really has none.", "A U can give moments to a compound with one d electron that really has none, as it does the metal SrVO₃, and VO₂, whose ions really pair."], "caution": "Some of these results are doubtful; see the notes after them.", "values": {"electron_mass_mₑ": 4.5, "electron_masses_by_direction_mₑ": {"along b": 2.3, "along c": 8.4, "along a": 8.8}, "electron_density_of_states_mass_mₑ": 3.8, "effective_density_of_conduction_states_at_300_K_per_cm3": 1.9e+20, "conduction_bottom_at": "Γ", "distance_to_the_next_conduction_band_of_its_spin_eV": 0.0, "hole_mass_mₑ": 48, "hole_masses_by_direction_mₑ": {"along a": 29, "along c": 38, "along b": "over 50"}, "hole_density_of_states_mass_mₑ": 17, "effective_density_of_valence_states_at_300_K_per_cm3": 1.7e+21, "valence_top_at": "near k = (0, 0.4, 0.38)", "distance_to_the_next_valence_band_of_its_spin_eV": 0.0}, "structure": {"cell": {"a": 22.132, "b": 7.454, "c": 5.289}, "sites": [["Y", "4c", 0.0265, 0.25, 0.0476], ["Y", "4c", 0.1713, 0.25, 0.5851], ["Y", "4c", 0.292, 0.25, 0.0592], ["Ti", "8d", 0.0605, 0.5132, 0.5516], ["Ti", "8d", 0.1759, 0.5021, 0.0653], ["O", "4c", 0.0716, 0.25, 0.4525], ["O", "4c", 0.1945, 0.25, 0.1767], ["O", "4c", 0.3178, 0.25, 0.4791], ["O", "4c", 0.4425, 0.25, 0.1839], ["O", "8d", 0.0129, 0.5449, 0.2461], ["O", "8d", 0.1115, 0.07, 0.877], ["O", "8d", 0.1448, 0.5406, 0.3983], ["O", "8d", 0.2344, 0.0511, 0.7913]], "relaxed_in": "r²SCAN+U (U = 1.4 eV on Ti)", "starting_structure": "a guess, made by putting other elements into another crystal's structure, and relaxing or resizing it with learned potentials"}, "ground_state": {"method": "r²SCAN+U", "program": "dft", "energy_above_hull_meV_per_atom": 0, "magnetic_order": "antiferromagnetic", "kind_of_order_is_decided_in_this_method": false}, "notes_on_the_results": {"notes": ["Holes, whose edge lies at a point near k = (0, 0.4, 0.38): 29.0 mₑ along a, 38.3 along c and over 660 along b, with a harmonic mean of 48.3. Their density-of-states mass, with all bands and valleys, is 16.9 mₑ. At the edge's own wavevector, the next band of its spin lies 0.03 eV lower. Among the states within 0.1 eV of the edge, that vertical distance falls to zero.", "The gap of these bands, 0.93 eV, is well under HSE06's, 1.56, but HSE06 can overstate the gaps of such compounds, so either may be the nearer.", "The remaining notes are on the crystal's structure and ground state.", "The magnetic order is undecided, since the lowest states are too close to rank with confidence.", "The gap depends on the order: in r²SCAN+U and on the same k-points, another state, with a net moment of 0.5 μB per formula unit, has a gap that is 0.07 eV narrower."], "on_the_method": {"known_error": "We have no test on magnets or on bands as narrow as its electrons' and holes', whose masses depend strongly on the functional and the U, and whose real carriers often hop as small polarons."}}, "run_times": {"this_property": ["r²SCAN+U single point with band energies, 6 runs (76 atoms, 48 k-points, spin-polarised): from 53 s (bands at 1 k-point) to 16 min (bands at 320 k-points) on 16 vCPUs, summing to 35 min.", "BoltzTraP2, band interpolation and Boltzmann transport (76 atoms, 24 bands, 197 irreducible k-points): 5 s on 4 vCPUs (AMD EPYC).", "Together these used 9.3 vCPU-hours."]}}